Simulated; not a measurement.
{"formula": "Sm2SiO4Te", "space_group": "P2_1/c", "property": "relaxed structure and formation energy", "method": {"name": "r²SCAN", "program": "our DFT code", "known_error": "On compounds of trivalent lanthanides with 4f in the core in our tests, it missed measured volumes by 1.5% and five formation enthalpies by 0.1 eV per atom on average. Its competing phases and elements may have used any of our builds. Put on one zero, their energies agreed within 0.13 meV per atom in nine of ten, but about one magnetic run in fifty ended in another state."}, "notes": ["A learned potential took the relaxation's first steps, and DFT finished it. No distortion of lower symmetry was looked for, except any that an order of spins or orbitals brings, so the crystal may be unstable against one.", "The values with spin–orbit coupling rest on a further run, with no atom moved. All the others leave it out.", "The hull is built from a list of measured and predicted phases of these elements, in the same method. Most of those were relaxed by a learned potential and then loosely by DFT, which in a few left the potential's cell as it was.", "A label such as Sm1 counts that element's sites, in the structure's order.", "A real form can lie above another if it is made at high pressure or temperature. DFT can also misrank two forms, as r²SCAN puts rutile above anatase, and hcp Co above bcc.", "Sm is calculated as trivalent, with its 4f electrons held in the core, so their moment and levels are left out. Its PAW file is pslibrary's, regenerated with an added f projector that was set by agreement with VASP.", "Holding 4f in the core leaves false steps in formation energy from one lanthanide to the next. In our tests against measurement, and relative to La₂O₃, the sesquioxides in plain r²SCAN are bound too weakly by 0.4 eV for each Pr, 0.25 for Nd and 0.1 for Sm, and too strongly by up to 0.1 for Tb to Er and 0.2 for Tm. Gd's and Lu's, with 4f in the valence, are 0.15 and 0.2 too weak on that scale. The steps are smaller in alloys. The energy above the hull mostly cancels these steps. A frozen 4f shell overstates the lanthanides' contraction. In our r²SCAN tests against measured cells, insulators' volumes were typically 2% too large with Pr or Nd and 1 to 2% too small with Dy to Tm, against 0.5% too large with Y, La or Lu. Sm's empty 4f level may really lie below the conduction band, and narrow the gap.", "The gap in r²SCAN is usually too narrow, unless a real 4f level lies inside it.", "With spin–orbit coupling a gap in r²SCAN is usually too narrow, so it needn't be nearer the real one than the gap without.", "Its values with spin–orbit coupling are our DFT code's without it, plus the changes that VASP finds in r²SCAN, since our DFT code can't add it with our PAW files that hold 4f electrons in the core."], "structure": {"cell": {"a": 9.789, "b": 6.361, "c": 8.643, "beta": 95.06}, "sites": [["Sm", "4e", 0.1056, 0.1525, 0.1946], ["Sm", "4e", 0.3446, 0.6963, 0.3354], ["Si", "4e", 0.1242, 0.6911, 0.0563], ["O", "4e", 0.0217, 0.1935, 0.9226], ["O", "4e", 0.1241, 0.6343, 0.8736], ["O", "4e", 0.1561, 0.5089, 0.1837], ["O", "4e", 0.2476, 0.6367, 0.5905], ["Te", "4e", 0.4083, 0.2147, 0.3816]], "relaxed_in": "r²SCAN", "before_relaxation": {"source": "a measured one from the Crystallography Open Database", "space_group": "P2_1/c", "cell": {"a": 9.76, "b": 6.357, "c": 8.601, "beta": 94.87}, "sites": [["Sm", "4e", 0.1083, 0.1538, 0.194], ["Sm", "4e", 0.3477, 0.6971, 0.3351], ["Si", "4e", 0.1256, 0.6903, 0.0565], ["O", "4e", 0.0213, 0.1947, 0.9227], ["O", "4e", 0.1257, 0.6328, 0.8724], ["O", "4e", 0.1562, 0.5088, 0.184], ["O", "4e", 0.2493, 0.6352, 0.5896], ["Te", "4e", 0.4081, 0.2153, 0.3854]]}}, "values": {"formation_energy_eV_per_atom": -3.171, "energy_above_hull_meV_per_atom": 7, "band_gap_eV": 2.07, "gap_is_direct": true, "least_direct_gap_eV": 2.07, "density_g_per_cm3": 6.45, "volume_Å3_per_atom": 16.75, "magnetic_order_without_4f_moments": "none", "formation_energy_with_spin_orbit_eV_per_atom": -3.162, "band_gap_with_spin_orbit_eV": 1.94, "least_direct_gap_with_spin_orbit_eV": 1.94, "dimensions_of_bonding": 3, "is_polar": false, "nearest_neighbours_Å": {"Si–O": 1.61, "Sm–O": 2.32, "Sm–Te": 3.14}, "neighbours": {"Sm1": "8 O at 2.32 to 3.00 Å, 3 Si (1 at 3.14, 1 at 3.18 and 1 at 3.26 Å) and 1 Te at 3.27 Å", "Sm2": "4 O at 2.46 to 2.51 Å, 2 Si at 3.09 Å and 4 Te at 3.14 to 3.37 Å", "Si": "4 O at 1.61 to 1.64 Å [SiO₄ tetrahedron, angles 105 to 119°]", "O1, O2 and O4": "1 Si at 1.62 to 1.64 Å and 3 Sm at 2.39 to 2.68 Å", "O3": "1 Si at 1.61 Å and 2 Sm at 2.32 and 2.47 Å", "Te": "5 Sm at 3.14 to 3.37 Å"}, "shortest_distances_of_other_pairs_Å": {"Si–Si": 3.51, "Sm–Sm": 3.86}, "lowest_mixture_of_other_formulas": [{"formula": "Sm2Si2O7", "space_group": "P4_1", "share_of_atoms": 0.688, "formation_energy_eV_per_atom": -3.471}, {"formula": "Sm2Te3", "space_group": "Pnma", "share_of_atoms": 0.156, "formation_energy_eV_per_atom": -1.709, "structure_is_from": "the Materials Project"}, {"formula": "Sm2O2Te", "space_group": "I4/mmm", "share_of_atoms": 0.156, "formation_energy_eV_per_atom": -3.227, "structure_is_from": "the Materials Project"}], "energy_above_that_mixture_meV_per_atom": -14}, "measured": ["Measured at an unlisted temperature: a = 9.760 Å, b = 6.357 Å, c = 8.601 Å and β = 94.87° (Yang and Ibers, Journal of Solid State Chemistry 155, 433, 2000; COD 1527013). The relaxed volume is 0.8% larger. In the measured cell, the relaxed fractional coordinates put every atom within 0.04 Å of its measured place.", "Measured on Sm2SiO4Te (orthorhombic): density 6.986 g/cm³ (single crystal, calculated from X-ray cell).", "Measured on Sm2SiO4Te (monoclinic): density 6.5 g/cm³ (single crystal, 153 K, calculated from X-ray cell).", "Measured on Sm2SiO4Te (orthorhombic): density 7.096 g/cm³ (single crystal, 115 K, calculated from X-ray cell).", "Measured: volume 16.62 Å³/atom (diffraction)."], "notes_on_the_results": {"notes": ["Through its 8 O and 1 Te, Sm1 shares faces with 3 Sm, edges with 3 Sm and 3 Si, and corners with 5 Sm and 2 Si. Through its 4 O and 4 Te, Sm2 shares a face with 1 Sm, edges with 8 Sm and 2 Si, and corners with 5 Sm. Through its 4 O, Si shares edges with 5 Sm, and corners with 2 Sm.", "The formation energy is relative to rhombohedral Sm, diamond Si, O₂ molecules and trigonal Te.", "The crystal lies 7 meV per atom above another structure of this formula, a measured one (COD 1527015) in space group Pbcm. That structure has a formation energy of −3.178 eV per atom and 15.5 Å³ per atom, and is listed with 32 atoms in its primitive cell. On its own mesh of k-points, that structure's gap is 2.4 eV in r²SCAN.", "The relaxed crystal is itself among the listed phases, one from the Materials Project, and the Materials Project or the COD lists a sample in its space group.", "No moments survive from a start with parallel spins.", "The band gap is direct, at the zone-boundary point k = (0.5, 0, 0). Here k is in the reciprocal axes of the conventional cell.", "In VASP's r²SCAN, the gap with spin–orbit coupling is 1.93 eV, against 2.07 eV without it. Its band edges weren't searched for again with spin–orbit coupling, so its gap with that may be too wide."]}, "run_times": {"relaxation_and_ground_state": ["The learned potential PET-OMat, first guess at the structure, which DFT may not use (32 atoms): 8 s on 4 vCPUs (Intel Xeon).", "Our DFT code, r²SCAN single point, 2 runs (32 atoms): 11 s (18 k-points, spin-polarised) and 16 s (72 k-points) on 16 vCPUs (AMD EPYC).", "Our DFT code, r²SCAN relaxation (32 atoms, 18 k-points, 6 steps): 12 s on 16 vCPUs (AMD EPYC).", "Our DFT code, r²SCAN single point with band energies, 2 runs (32 atoms, 18 k-points): 10 s (bands at 11 k-points) and 19 s (bands at 61 k-points) on 16 vCPUs (AMD EPYC)."]}}